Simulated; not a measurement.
{"series": "Ru(CH2CHCH2)2(cod)* → Ru(CH2CHCH2)(cod)* + CH2CHCH2* (cod is 1,5-cyclooctadiene, C8H12) on Ru(0001)", "what_changes": "the layer that covers the face", "about": "These values are gathered from the members' own records, and the series may have further members that aren't given here. A pair of members is compared in the methods that have both. The methods disagree on it if two put it in opposite orders, each by more than any stated margin, and it's otherwise too close to tell if one is within that margin. Signs are counted likewise. A percentage is null where the mean size is within the margin. Agreement between methods doesn't show that they're right.", "quantities": [{"quantity": "the top above the free molecule, in eV", "methods_and_checks": ["Plane-wave PAW DFT. rev-vdW-DF2 made the structures and vibrations, from starts that learned potentials proposed, and r²SCAN+rVV10, optB88-vdW and RPBE are single points on those structures. optB88-vdW is close kin to rev-vdW-DF2, so their agreement shows little. RPBE has no dispersion, so it binds large fragments too weakly, to the slab and to each other. A star marks what is adsorbed. Energies are electronic, with no zero-point energy unless they say so. PET-MAD ran with D3 dispersion. A covered cell keeps its whole layer, and no barrier to getting through that is counted. Against 15 barriers of small molecules on Ru, Rh, Ir and NiAl, derived from measurements (three are those of functionals that match molecular beams, one of them RPBE), the mean absolute error was 0.41 eV (46% of the mean size) in rev-vdW-DF2, 0.50 (55%) in r²SCAN+rVV10, 0.35 (39%) in optB88-vdW and 0.16 (18%) in RPBE. On average rev-vdW-DF2 put the 7 from the gas 0.56 eV (77%) too low, the 5 splittings on the surface 0.29 eV (31%) too low and the 3 recombinations 0.28 eV (22%) too high. In rev-vdW-DF2, 29 differences between them of over 0.2 eV (0.87 on average) were 58% off, and 86% had the right sign. So rev-vdW-DF2 missed our pass mark (0.2 eV and 25%, with differences under 50% off and 85% right in sign). RPBE met it. Trends between faces are barely tested. No measured case had a halogen, a precursor or a large ligand, or was on Mo or a silicide. That check is of clean faces. Among spectators only two values were checked, water's binding among O on Ru and CO's barrier to burning among O on Rh (with 0.44 of a layer, against the measured 0.5), and the mean absolute error was 0.18 eV (20% of the mean size) in rev-vdW-DF2, 0.33 (37%) in r²SCAN+rVV10, 0.18 (21%) in optB88-vdW and 0.27 (30%) in RPBE. These are too few for a pass."], "members": [{"member": "none", "note": "On the lowest proposed path DFT couldn't converge this step's saddle, so the barrier is only an estimate, which may be too high or too low.", "rev-vdW-DF2": -1.04, "r²SCAN+rVV10": -1.43, "optB88-vdW": -1.02, "RPBE": 0.92}, {"member": "NH*, 12 in the cell, or 7.5 a nm²", "note": "Its own record lists doubts. ", "r²SCAN+rVV10": 0.31, "optB88-vdW": 0.26, "RPBE": 2.18}, {"member": "O*, 12 in the cell, or 7.5 a nm²", "note": "The saddle's mode hardly changes the reacting Ru–C distance, so it's mainly another motion, such as a turn, a slide or an approach to the slab. Its own record lists doubts.", "rev-vdW-DF2": -0.21, "r²SCAN+rVV10": -0.49, "optB88-vdW": -0.52, "RPBE": 1.29}, {"member": "H*, 16 in the cell, or 10.1 a nm²", "note": "Its own record lists doubts.", "rev-vdW-DF2": -0.59, "r²SCAN+rVV10": -0.93, "optB88-vdW": -0.62, "RPBE": 1.2}]}]}